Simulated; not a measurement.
{"formula": "Zn2Ti2SnO7", "space_group": "Cmcm", "property": "band gap under pressure", "method": {"name": "r²SCAN, from cells of slightly less and more volume with the shape and atoms relaxed, at 0 K", "program": "dft", "known_error": "In our tests of r²SCAN on nine mostly stiff crystals without moments, the gap's dE/d ln V was on average 1.0 eV from the measured one and its dE/dP 7 meV per GPa, though a soft crystal's error per GPa can be many times that."}, "notes": ["The slopes leave out spin–orbit coupling, which can change them.", "The remaining notes are on the crystal's structure and ground state.", "The gap in r²SCAN is typically 20 to 30% too narrow, by our tests."], "caution": "Some of these results are doubtful; see the notes after them.", "values": {"gap_slope_with_pressure_meV_per_GPa": -34.0, "gap_slope_with_log_volume_eV": 1.91, "least_direct_gap_slope_with_log_volume_eV": null, "hydrostatic_bulk_modulus_GPa": 56.2}, "structure": {"cell": {"a": 14.017, "b": 7.145, "c": 6.522}, "sites": [["Zn", "8e", 0.1945, 0, 0], ["Ti", "8g", 0.1162, 0.3653, 0.25], ["Sn", "4c", 0, 0.8146, 0.25], ["O", "4c", 0, 0.5113, 0.25], ["O", "8g", 0.2301, 0.4868, 0.25], ["O", "16h", 0.1136, 0.2233, 0.0238]], "relaxed_in": "r²SCAN", "starting_structure": "a calculated one from the Alexandria database"}, "ground_state": {"method": "r²SCAN", "program": "dft", "energy_above_hull_meV_per_atom": 112, "band_gap_eV": 2.8, "band_gap_with_spin_orbit_eV": 2.79, "magnetic_order": "none"}, "notes_on_the_results": {"notes": ["With 2% less and more volume (steps of 0.02 in ln V), and the shape and atoms relaxed, the pressure changes by +1.13 and −1.12 GPa, which is a bulk modulus of 56.2 GPa. Each 1% of volume changes a by −0.17%, b by 0.82% and c by 0.35%.", "The r²SCAN gap changes by −35 meV when squeezed and by +42 meV when stretched, so dE/d ln V is 1.91 eV and dE/dP is −34.0 meV per GPa.", "The least direct gap changes by −30 meV when squeezed and by +41 meV when stretched. Those make no single slope. The squeezed side alone gives a dE/d ln V of 1.52 eV and the stretched side 2.07, and neither counts as a result."]}, "run_times": {"this_property": ["r²SCAN relaxation in a fixed cell, 8 runs (24 atoms, 128 k-points): from 8 s (1 step) to 47 s (6 steps) on 16 vCPUs, summing to 3.7 min.", "r²SCAN single point with band energies, 3 runs (24 atoms, 36 k-points, bands at 40 k-points): 5 to 13 s each on 16 vCPUs, summing to 31 s.", "Together these used 67 vCPU-minutes."]}}